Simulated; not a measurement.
{"material": "amorphous GaNdO₃ on Si", "family": "amorphous insulators on silicon, germanium and other cubic channels", "design": {"channel": "Si", "host": "Nd", "guest": "Ga", "share": 0.5, "nitrogen": 0}, "what": "one periodic stack of amorphous GaNdO₃ and Si(001), with two interfaces", "formula": "Ga23Nd23O85Si88", "method": "A stack is periodic, with two abrupt interfaces on Si(001), and has no native oxide, interlayer, hydrogen or fixed charge. The insulator has just enough extra anions to take the electrons of the faces' cut bonds. The insulator was melted and quenched between the faces by the learned potential PET-MAD, with every mass set to 25 u, under restraints that keep the channel whole, its back bonds free of anions, the anions apart and the film unpolarised. Then r²SCAN relaxed it for up to about eight steps at one k-point, with the channel's inner planes held, and lined up the two sides by the potentials at their atoms. The insulator's edges are medians over 6 cells of the glass alone, which PET-MAD quenched and r²SCAN relaxed. They are from PBE0 with 1/ε∞ of exact exchange, in one snapshot of PET-MAD's zero-point and 300 K vibrations. The channel's edges are HSE06's at r²SCAN's lattice, with the valence edge raised as spin–orbit coupling raises r²SCAN's. The code is our DFT code, but for the channel's lattice and spin–orbit shift and the glass's ε∞, which are VASP's.", "check_against_measurements": {"summary": "This method failed its check, against internal photoemission from one group on 12 channels and photoemission from seven groups on silicon. Between channels, a change in the insulator's conduction edge over the channel's valence edge was 0.68 eV off (root mean square), where 0.5 was allowed and predicting no change gives 0.70. A change of insulator was 0.69 eV off for electrons, against 0.64, and 0.87 for holes, against 0.92. Without silica, both were about twice as far off as predicting no change. Against internal photoemission, the conduction edges of insulators other than silica lay 0.5 eV too low on silicon, on average, and 0.5 eV too high on germanium. Barriers for holes were 0.7 eV too high on average, and Al₂O₃'s and HfO₂'s on silicon 0.9 to 2.3 eV too high. Nine of the alloy channels weren't compared, SiGe among them. The channel's gap, which the barrier for electrons subtracts, is unchecked, as are the density, the permittivity and the bonds.", "properties": {}}, "known_limit": "Where our DFT code holds a lanthanide's 4f shell in the core, it uses pslibrary's PAW files with an added f projector. That projector was set by agreement with VASP, so a repeat in VASP isn't wholly independent.", "caveats": ["The potential feels no long-range field, and it sets where the ions near the interface end up, and so the interface's dipole. Melting eight pairs again in r²SCAN moved their mean barriers by up to 0.7 eV, and the standard errors leave that out.", "A stack has a gap if r²SCAN gives it over 0.3 eV at its one k-point. The others are averaged in, and the mean is unsound if they are the majority.", "The learned potential treated Nd as La. DFT has Nd with its 4f shell in the core, so the edges leave out any 4f levels.", "By our own rule, a cell is partly crystallised if its cations' strongest Bragg peak is over half a perfect crystal's. Glassy ones have 0.15 to 0.4 of it, and some lie between.", "The hybrid's gaps of these glasses can miss those of real films by about 2 eV either way. Silica's is 9.9 eV against a measured 8.9 (Afanas'ev and Stesmans, 2000)."], "this_stack": {"electron_barrier_ev": 0.66, "hole_barrier_ev": 3.384, "r2scan_gap_at_one_k_point_ev": 1.139}, "mean_of_all_stacks": {"electron_barrier_ev": 1.195, "hole_barrier_ev": 2.85, "percent_with_a_gap": 80.0}, "partly_crystallised": false, "strongest_bragg_peak_of_the_cations": 0.2, "mean_atom_of_the_channel_faces": {"bonds_to_insulator_anions": 2.0, "bonds_to_insulator_cations": 0.0, "bonds_along_the_face": 0.0, "share_with_under_four_bonds": 0.0}, "largest_force_left_ev_angstrom": 0.171, "quench_ps": 14.1, "structure_from_learned_potential": {"lattice_angstrom": [[10.88, 0.0, 0.0], [0.0, 10.88, 0.0], [0.0, 0.0, 32.356]], "sites_fractional": [["Si", 0.0194, 0.0091, 0.4177], ["Si", 0.2359, 0.2123, 0.4181], ["Si", 0.9847, 0.4679, 0.4228], ["Si", 0.2592, 0.7645, 0.4221], ["Si", 0.472, 0.9757, 0.4218], ["Si", 0.7654, 0.2699, 0.4228], ["Si", 0.5178, 0.5096, 0.4214], ["Si", 0.716, 0.7245, 0.4223], ["Si", 0.1257, 0.3656, 0.379], ["Si", 0.3786, 0.1162, 0.3761], ["Si", 0.1263, 0.8701, 0.3764], ["Si", 0.3713, 0.6197, 0.3814], ["Si", 0.6303, 0.3769, 0.3779], ["Si", 0.869, 0.1212, 0.3808], ["Si", 0.6181, 0.8699, 0.38], ["Si", 0.8738, 0.6211, 0.3834], ["Si", 0.9958, 0.2448, 0.3368], ["Si", 0.2487, 0.9971, 0.3346], ["Si", 0.9958, 0.7448, 0.3377], ["Si", 0.2482, 0.4976, 0.3378], ["Si", 0.5023, 0.2508, 0.3368], ["Si", 0.7457, 0.9968, 0.3381], ["Si", 0.494, 0.7461, 0.3371], ["Si", 0.7529, 0.5022, 0.3365], ["Si", 0.125, 0.125, 0.2942], ["Si", 0.375, 0.375, 0.2942], ["Si", 0.125, 0.625, 0.2942], ["Si", 0.375, 0.875, 0.2942], ["Si", 0.625, 0.125, 0.2942], ["Si", 0.875, 0.375, 0.2942], ["Si", 0.625, 0.625, 0.2942], ["Si", 0.875, 0.875, 0.2942], ["Si", 0.0, 0.0, 0.2522], ["Si", 0.25, 0.25, 0.2522], ["Si", 0.0, 0.5, 0.2522], ["Si", 0.25, 0.75, 0.2522], ["Si", 0.5, 0.0, 0.2522], ["Si", 0.75, 0.25, 0.2522], ["Si", 0.5, 0.5, 0.2522], ["Si", 0.75, 0.75, 0.2522], ["Si", 0.125, 0.375, 0.2102], ["Si", 0.375, 0.125, 0.2102], ["Si", 0.125, 0.875, 0.2102], ["Si", 0.375, 0.625, 0.2102], ["Si", 0.625, 0.375, 0.2102], ["Si", 0.875, 0.125, 0.2102], ["Si", 0.625, 0.875, 0.2102], ["Si", 0.875, 0.625, 0.2102], ["Si", 0.0, 0.25, 0.1681], ["Si", 0.25, 0.0, 0.1681], ["Si", 0.0, 0.75, 0.1681], ["Si", 0.25, 0.5, 0.1681], ["Si", 0.5, 0.25, 0.1681], ["Si", 0.75, 0.0, 0.1681], ["Si", 0.5, 0.75, 0.1681], ["Si", 0.75, 0.5, 0.1681], ["Si", 0.125, 0.125, 0.1261], ["Si", 0.375, 0.375, 0.1261], ["Si", 0.125, 0.625, 0.1261], ["Si", 0.375, 0.875, 0.1261], ["Si", 0.625, 0.125, 0.1261], ["Si", 0.875, 0.375, 0.1261], ["Si", 0.625, 0.625, 0.1261], ["Si", 0.875, 0.875, 0.1261], ["Si", 0.0009, 0.0009, 0.0832], ["Si", 0.2471, 0.2531, 0.0834], ["Si", 0.9985, 0.502, 0.0851], ["Si", 0.2523, 0.7496, 0.0838], ["Si", 0.5026, 0.9985, 0.0843], ["Si", 0.7511, 0.2521, 0.0852], ["Si", 0.4982, 0.5043, 0.083], ["Si", 0.7507, 0.7499, 0.0825], ["Si", 0.1207, 0.3819, 0.0421], ["Si", 0.378, 0.1276, 0.0441], ["Si", 0.128, 0.8743, 0.0421], ["Si", 0.3784, 0.632, 0.0387], ["Si", 0.6316, 0.3821, 0.0436], ["Si", 0.8831, 0.1379, 0.0425], ["Si", 0.6278, 0.8769, 0.0396], ["Si", 0.8806, 0.6264, 0.0412], ["Si", 0.9811, 0.2837, 0.9966], ["Si", 0.2715, 0.9862, 0.0032], ["Si", 0.024, 0.7322, 0.9987], ["Si", 0.2273, 0.5222, 0.0007], ["Si", 0.5235, 0.2368, 0.0051], ["Si", 0.7387, 0.0318, 0.0041], ["Si", 0.4803, 0.7823, 0.9942], ["Si", 0.7704, 0.4883, 0.9994], ["O", 0.6621, 0.9672, 0.8867], ["O", 0.5899, 0.6565, 0.6618], ["O", 0.4426, 0.5746, 0.5953], ["O", 0.1448, 0.9693, 0.6772], ["O", 0.5751, 0.9013, 0.7118], ["O", 0.49, 0.3281, 0.5602], ["Ga", 0.0081, 0.3574, 0.6945], ["O", 0.671, 0.4296, 0.6203], ["O", 0.7372, 0.6661, 0.8721], ["O", 0.8066, 0.9975, 0.7574], ["Ga", 0.6041, 0.5847, 0.6072], ["O", 0.8847, 0.5532, 0.6599], ["O", 0.3626, 0.8733, 0.434], ["O", 0.6171, 0.6174, 0.4344], ["O", 0.6528, 0.4803, 0.8073], ["O", 0.3566, 0.4195, 0.8832], ["O", 0.4802, 0.0395, 0.5508], ["Nd", 0.1257, 0.2821, 0.7833], ["O", 0.4511, 0.1609, 0.884], ["Ga", 0.5978, 0.2781, 0.5982], ["O", 0.0982, 0.6946, 0.6849], ["O", 0.8714, 0.1739, 0.8886], ["O", 0.1194, 0.1181, 0.432], ["O", 0.4705, 0.1966, 0.6313], ["Nd", 0.7545, 0.7906, 0.9295], ["O", 0.17, 0.0733, 0.8836], ["O", 0.6611, 0.2089, 0.8208], ["Ga", 0.469, 0.2498, 0.6879], ["O", 0.1628, 0.6287, 0.8514], ["Nd", 0.8953, 0.6475, 0.7256], ["O", 0.9376, 0.2092, 0.5409], ["Ga", 0.5295, 0.5365, 0.7014], ["O", 0.0894, 0.4228, 0.6493], ["O", 0.7965, 0.9954, 0.9596], ["Nd", 0.2657, 0.2359, 0.923], ["Nd", 0.143, 0.6068, 0.5226], ["O", 0.0798, 0.2103, 0.7125], ["O", 0.2902, 0.9594, 0.6018], ["O", 0.9521, 0.7151, 0.5204], ["O", 0.3757, 0.8877, 0.9866], ["Ga", 0.1527, 0.046, 0.5965], ["O", 0.9648, 0.7924, 0.9575], ["Nd", 0.2847, 0.6805, 0.7894], ["O", 0.6274, 0.1311, 0.9901], ["O", 0.4384, 0.4131, 0.6778], ["O", 0.2054, 0.7389, 0.4679], ["Nd", 0.9279, 0.3176, 0.5998], ["O", 0.1773, 0.1937, 0.6241], ["Ga", 0.517, 0.8111, 0.6673], ["Ga", 0.9205, 0.8657, 0.6325], ["Ga", 0.6798, 0.8837, 0.7582], ["O", 0.6036, 0.1931, 0.7152], ["O", 0.7484, 0.7902, 0.466], ["Ga", 0.7652, 0.4369, 0.6683], ["O", 0.4749, 0.6919, 0.8272], ["O", 0.578, 0.9405, 0.7999], ["Nd", 0.7233, 0.0527, 0.6681], ["O", 0.9683, 0.4381, 0.7424], ["Ga", 0.3288, 0.7016, 0.5996], ["O", 0.128, 0.6285, 0.9859], ["Ga", 0.4316, 0.046, 0.6053], ["Ga", 0.8899, 0.8395, 0.4892], ["Nd", 0.6496, 0.8967, 0.5606], ["Ga", 0.2166, 0.0429, 0.8315], ["Nd", 0.6446, 0.1775, 0.9122], ["O", 0.4838, 0.2899, 0.96], ["O", 0.9198, 0.2501, 0.8074], ["Ga", 0.9538, 0.0448, 0.5481], ["O", 0.8327, 0.9483, 0.5297], ["Nd", 0.4899, 0.5058, 0.9358], ["O", 0.2743, 0.8427, 0.7376], ["Ga", 0.0552, 0.5958, 0.6386], ["Nd", 0.4982, 0.2494, 0.4918], ["Nd", 0.4673, 0.3081, 0.831], ["Nd", 0.3108, 0.9356, 0.5107], ["Ga", 0.873, 0.6485, 0.5667], ["O", 0.6171, 0.3964, 0.8898], ["O", 0.8671, 0.3789, 0.9843], ["O", 0.3153, 0.1635, 0.8024], ["O", 0.8858, 0.8698, 0.688], ["Nd", 0.9583, 0.6934, 0.8458], ["O", 0.987, 0.9451, 0.4616], ["O", 0.6916, 0.2299, 0.4631], ["O", 0.855, 0.2925, 0.6754], ["O", 0.0563, 0.4911, 0.4665], ["Nd", 0.4874, 0.8785, 0.8628], ["O", 0.4723, 0.6146, 0.7469], ["Ga", 0.5882, 0.63, 0.7898], ["O", 0.6863, 0.4766, 0.7161], ["O", 0.1271, 0.0439, 0.5381], ["Nd", 0.3022, 0.3925, 0.6031], ["O", 0.9881, 0.0092, 0.6056], ["O", 0.3147, 0.9072, 0.8203], ["O", 0.9145, 0.8818, 0.8751], ["O", 0.4693, 0.438, 0.4611], ["O", 0.7664, 0.9091, 0.6158], ["O", 0.3184, 0.7614, 0.5473], ["O", 0.2717, 0.4464, 0.8002], ["O", 0.1867, 0.3893, 0.5436], ["Nd", 0.0099, 0.0183, 0.9283], ["O", 0.9734, 0.7253, 0.6072], ["Ga", 0.2178, 0.4707, 0.8549], ["O", 0.4896, 0.0312, 0.4677], ["Nd", 0.022, 0.942, 0.7423], ["O", 0.7031, 0.5574, 0.9617], ["O", 0.7051, 0.6739, 0.573], ["O", 0.3546, 0.7641, 0.6538], ["O", 0.9424, 0.4973, 0.5674], ["O", 0.7284, 0.1805, 0.607], ["Ga", 0.2192, 0.8143, 0.6846], ["Ga", 0.7218, 0.4991, 0.8617], ["Ga", 0.9455, 0.3063, 0.8623], ["O", 0.2847, 0.2402, 0.465], ["O", 0.5412, 0.9371, 0.6297], ["O", 0.7207, 0.7224, 0.769], ["O", 0.8855, 0.3577, 0.437], ["O", 0.0849, 0.0579, 0.796], ["O", 0.8869, 0.4651, 0.8612], ["O", 0.338, 0.1547, 0.7052], ["Ga", 0.1913, 0.1344, 0.678], ["O", 0.2866, 0.4529, 0.9617], ["O", 0.044, 0.2315, 0.9554], ["Nd", 0.754, 0.3082, 0.7663], ["O", 0.2108, 0.0512, 0.964], ["Nd", 0.4083, 0.0089, 0.7583], ["O", 0.194, 0.5971, 0.6021], ["Nd", 0.8061, 0.0414, 0.8325], ["Nd", 0.0828, 0.2832, 0.495], ["O", 0.1168, 0.3328, 0.8635], ["O", 0.5254, 0.742, 0.9478], ["O", 0.0101, 0.7495, 0.7779]]}, "structure_after_r2scan": {"lattice_angstrom": [[10.88, 0.0, 0.0], [0.0, 10.88, 0.0], [0.0, 0.0, 32.356]], "sites_fractional": [["Si", 0.0271, 0.0119, 0.4174], ["Si", 0.2395, 0.2162, 0.4165], ["Si", 0.986, 0.4705, 0.4237], ["Si", 0.263, 0.7654, 0.4222], ["Si", 0.4722, 0.9819, 0.4209], ["Si", 0.7674, 0.2723, 0.4239], ["Si", 0.5226, 0.5113, 0.4218], ["Si", 0.7188, 0.7273, 0.4228], ["Si", 0.1261, 0.3692, 0.3791], ["Si", 0.38, 0.1189, 0.3746], ["Si", 0.1301, 0.871, 0.3764], ["Si", 0.3736, 0.6194, 0.3822], ["Si", 0.634, 0.3786, 0.3783], ["Si", 0.8706, 0.1218, 0.3824], ["Si", 0.6203, 0.873, 0.3807], ["Si", 0.876, 0.6233, 0.384], ["Si", 0.9965, 0.2454, 0.3373], ["Si", 0.2501, 0.9977, 0.334], ["Si", 0.9973, 0.7464, 0.3376], ["Si", 0.2496, 0.4991, 0.3376], ["Si", 0.5054, 0.2539, 0.3365], ["Si", 0.7479, 0.9985, 0.3382], ["Si", 0.4953, 0.7476, 0.3376], ["Si", 0.7549, 0.5038, 0.3365], ["Si", 0.125, 0.125, 0.2942], ["Si", 0.375, 0.375, 0.2942], ["Si", 0.125, 0.625, 0.2942], ["Si", 0.375, 0.875, 0.2942], ["Si", 0.625, 0.125, 0.2942], ["Si", 0.875, 0.375, 0.2942], ["Si", 0.625, 0.625, 0.2942], ["Si", 0.875, 0.875, 0.2942], ["Si", 0.0, 0.0, 0.2522], ["Si", 0.25, 0.25, 0.2522], ["Si", 0.0, 0.5, 0.2522], ["Si", 0.25, 0.75, 0.2522], ["Si", 0.5, 0.0, 0.2522], ["Si", 0.75, 0.25, 0.2522], ["Si", 0.5, 0.5, 0.2522], ["Si", 0.75, 0.75, 0.2522], ["Si", 0.125, 0.375, 0.2102], ["Si", 0.375, 0.125, 0.2102], ["Si", 0.125, 0.875, 0.2102], ["Si", 0.375, 0.625, 0.2102], ["Si", 0.625, 0.375, 0.2102], ["Si", 0.875, 0.125, 0.2102], ["Si", 0.625, 0.875, 0.2102], ["Si", 0.875, 0.625, 0.2102], ["Si", 0.0, 0.25, 0.1681], ["Si", 0.25, 0.0, 0.1681], ["Si", 0.0, 0.75, 0.1681], ["Si", 0.25, 0.5, 0.1681], ["Si", 0.5, 0.25, 0.1681], ["Si", 0.75, 0.0, 0.1681], ["Si", 0.5, 0.75, 0.1681], ["Si", 0.75, 0.5, 0.1681], ["Si", 0.125, 0.125, 0.1261], ["Si", 0.375, 0.375, 0.1261], ["Si", 0.125, 0.625, 0.1261], ["Si", 0.375, 0.875, 0.1261], ["Si", 0.625, 0.125, 0.1261], ["Si", 0.875, 0.375, 0.1261], ["Si", 0.625, 0.625, 0.1261], ["Si", 0.875, 0.875, 0.1261], ["Si", 1.0, 0.0009, 0.0827], ["Si", 0.2464, 0.2525, 0.083], ["Si", 0.9969, 0.5023, 0.0848], ["Si", 0.2504, 0.7503, 0.0832], ["Si", 0.5003, 0.9984, 0.0835], ["Si", 0.7501, 0.252, 0.0851], ["Si", 0.4973, 0.5041, 0.0826], ["Si", 0.7485, 0.7507, 0.082], ["Si", 0.1159, 0.3783, 0.0417], ["Si", 0.3724, 0.1238, 0.0425], ["Si", 0.1235, 0.8723, 0.0406], ["Si", 0.3737, 0.629, 0.0376], ["Si", 0.6287, 0.3795, 0.0432], ["Si", 0.878, 0.1353, 0.0418], ["Si", 0.6218, 0.8736, 0.0379], ["Si", 0.876, 0.6251, 0.0408], ["Si", 0.9737, 0.2817, 0.996], ["Si", 0.2655, 0.9825, 0.0003], ["Si", 0.0179, 0.729, 0.9973], ["Si", 0.2199, 0.5193, 0.0001], ["Si", 0.5203, 0.2335, 0.0049], ["Si", 0.7334, 0.0287, 0.0029], ["Si", 0.4726, 0.7769, 0.9917], ["Si", 0.7651, 0.4873, 0.9985], ["O", 0.6417, 0.9573, 0.8892], ["O", 0.584, 0.6428, 0.6647], ["O", 0.4373, 0.5797, 0.5959], ["O", 0.146, 0.961, 0.6845], ["O", 0.5586, 0.8885, 0.7161], ["O", 0.475, 0.3123, 0.5631], ["Ga", 0.0128, 0.3454, 0.6921], ["O", 0.6671, 0.4324, 0.6198], ["O", 0.7275, 0.6584, 0.8712], ["O", 0.8083, 0.9524, 0.7678], ["Ga", 0.5994, 0.5887, 0.6086], ["O", 0.8799, 0.5542, 0.6634], ["O", 0.3662, 0.8758, 0.4338], ["O", 0.6183, 0.6223, 0.4355], ["O", 0.6354, 0.4607, 0.8073], ["O", 0.3411, 0.4158, 0.883], ["O", 0.4855, 0.0084, 0.551], ["Nd", 0.1126, 0.2637, 0.7835], ["O", 0.4275, 0.1627, 0.8856], ["Ga", 0.5989, 0.2789, 0.5974], ["O", 0.082, 0.6949, 0.6899], ["O", 0.8501, 0.1663, 0.8889], ["O", 0.1238, 0.1235, 0.4323], ["O", 0.5186, 0.1592, 0.6344], ["Nd", 0.7458, 0.7882, 0.9292], ["O", 0.1446, 0.0774, 0.8808], ["O", 0.6392, 0.1954, 0.8224], ["Ga", 0.4811, 0.2263, 0.6882], ["O", 0.1487, 0.6205, 0.8515], ["Nd", 0.8883, 0.6103, 0.7324], ["O", 0.9657, 0.2147, 0.5382], ["Ga", 0.5262, 0.5146, 0.7006], ["O", 0.0845, 0.423, 0.6473], ["O", 0.7919, 0.9878, 0.959], ["Nd", 0.2482, 0.233, 0.9224], ["Nd", 0.1394, 0.6149, 0.5253], ["O", 0.1042, 0.2164, 0.7119], ["O", 0.2975, 0.9592, 0.6117], ["O", 0.9542, 0.7255, 0.5239], ["O", 0.3702, 0.8844, 0.9831], ["Ga", 0.1783, 0.058, 0.5937], ["O", 0.9556, 0.7883, 0.9561], ["Nd", 0.2729, 0.6582, 0.7911], ["O", 0.6251, 0.1304, 0.9875], ["O", 0.4425, 0.3874, 0.6746], ["O", 0.2145, 0.7398, 0.469], ["Nd", 0.9297, 0.324, 0.5953], ["O", 0.2051, 0.1961, 0.6264], ["Ga", 0.5147, 0.7989, 0.6705], ["Ga", 0.9308, 0.8939, 0.6315], ["Ga", 0.669, 0.8613, 0.7599], ["O", 0.623, 0.1914, 0.7163], ["O", 0.755, 0.7924, 0.4667], ["Ga", 0.7665, 0.429, 0.6671], ["O", 0.4615, 0.6697, 0.8257], ["O", 0.5693, 0.9195, 0.8023], ["Nd", 0.7322, 0.0755, 0.6605], ["O", 0.9624, 0.4155, 0.7418], ["Ga", 0.3226, 0.7078, 0.6021], ["O", 0.1215, 0.625, 0.9837], ["Ga", 0.4504, 0.0194, 0.6067], ["Ga", 0.8985, 0.8441, 0.4885], ["Nd", 0.6674, 0.8929, 0.5568], ["Ga", 0.211, 0.0361, 0.8323], ["Nd", 0.6223, 0.171, 0.9113], ["O", 0.4773, 0.287, 0.9599], ["O", 0.9077, 0.227, 0.8068], ["Ga", 0.9764, 0.0496, 0.5445], ["O", 0.8473, 0.9625, 0.526], ["Nd", 0.4795, 0.4942, 0.9362], ["O", 0.2675, 0.8202, 0.743], ["Ga", 0.0447, 0.5999, 0.6412], ["Nd", 0.4978, 0.2536, 0.4917], ["Nd", 0.4487, 0.2999, 0.8328], ["Nd", 0.3177, 0.9268, 0.5079], ["Ga", 0.873, 0.6619, 0.5705], ["O", 0.6042, 0.388, 0.8899], ["O", 0.8649, 0.3813, 0.9826], ["O", 0.3107, 0.1552, 0.8026], ["O", 0.886, 0.9403, 0.6839], ["Nd", 0.9464, 0.6855, 0.848], ["O", 0.0045, 0.941, 0.461], ["O", 0.6892, 0.2355, 0.4639], ["O", 0.8623, 0.2855, 0.669], ["O", 0.0579, 0.4974, 0.4675], ["Nd", 0.4802, 0.8492, 0.8635], ["O", 0.455, 0.5814, 0.746], ["Ga", 0.5717, 0.6075, 0.7875], ["O", 0.6864, 0.4594, 0.716], ["O", 0.1564, 0.0496, 0.5357], ["Nd", 0.2936, 0.4033, 0.605], ["O", 0.0136, 0.0197, 0.6013], ["O", 0.3085, 0.8978, 0.826], ["O", 0.8965, 0.8746, 0.8757], ["O", 0.477, 0.4389, 0.4619], ["O", 0.7826, 0.9383, 0.6089], ["O", 0.2961, 0.7633, 0.5499], ["O", 0.2507, 0.435, 0.8], ["O", 0.1886, 0.4051, 0.5444], ["Nd", 0.9953, 0.017, 0.9272], ["O", 0.9659, 0.7384, 0.6126], ["Ga", 0.1994, 0.4611, 0.8553], ["O", 0.4846, 0.0417, 0.4668], ["Nd", 0.0093, 0.9164, 0.7442], ["O", 0.6946, 0.5563, 0.9611], ["O", 0.7034, 0.6817, 0.5757], ["O", 0.3493, 0.7557, 0.6579], ["O", 0.9435, 0.5125, 0.5705], ["O", 0.7458, 0.2026, 0.5989], ["Ga", 0.2153, 0.8042, 0.6891], ["Ga", 0.7079, 0.4914, 0.8617], ["Ga", 0.9285, 0.2932, 0.8611], ["O", 0.2927, 0.2479, 0.4629], ["O", 0.5538, 0.8983, 0.6268], ["O", 0.7044, 0.6952, 0.7657], ["O", 0.888, 0.36, 0.4382], ["O", 0.0966, 0.0435, 0.7895], ["O", 0.872, 0.4544, 0.8552], ["O", 0.357, 0.1238, 0.7053], ["Ga", 0.2054, 0.1198, 0.6793], ["O", 0.2789, 0.4465, 0.9614], ["O", 0.0348, 0.2254, 0.9547], ["Nd", 0.7371, 0.2967, 0.77], ["O", 0.2018, 0.0448, 0.9607], ["Nd", 0.3955, 0.985, 0.7624], ["O", 0.1874, 0.6027, 0.6058], ["Nd", 0.7783, 0.0258, 0.8353], ["Nd", 0.1021, 0.2978, 0.4934], ["O", 0.0994, 0.3241, 0.8636], ["O", 0.514, 0.7326, 0.9446], ["O", 0.996, 0.7248, 0.7803]]}, "definitions": "The barrier for holes is the channel's valence edge less the insulator's, and that for electrons is the insulator's conduction edge less the channel's. By our own rule, the glass's valence edge passes over one filled level for every 20 anions, which in oxides usually puts it 0.2 to 0.7 eV under the highest, and with nitrogen can put it further. Its conduction edge passes over up to as many empty levels that are spread over fewer than ten atoms.", "run_times": ["r²SCAN and HSE06 on the channel's crystal in our DFT code (8 atoms): 26 s on 16 vCPUs (Intel Xeon).", "melt, quench and vibrations of the glass with PET-MAD, 6 runs (105 atoms): 993 to 2,172 s each on 4 vCPUs (AMD EPYC, Intel Xeon).", "r²SCAN relaxation of the glass in our DFT code, 6 runs (105 atoms): 308 to 794 s each on 16 vCPUs (AMD EPYC, Intel Xeon).", "levels of the glass in our DFT code, once with HSE06 and twice with dielectric-dependent PBE0, 6 runs (105 atoms): 303 to 572 s each on 16 vCPUs (AMD EPYC, Intel Xeon).", "melt and quench of the insulator on the channel with PET-MAD, 10 runs (219 atoms): 493 to 1,803 s each on 16 vCPUs (AMD EPYC, Intel Xeon).", "r²SCAN relaxation of the stack in our DFT code, 10 runs (219 atoms): 179 to 443 s each on 16 vCPUs (Intel Xeon)."]}